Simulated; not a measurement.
{"formula": "Ba2Ag(BO3)2", "space_group": "C2/m", "property": "phonon spectrum", "method": {"name": "harmonic phonons by finite displacements in r²SCAN", "program": "The DFT code for the forces and phonopy 4.13 for the interpolation, with our own scripts for the force constants and sums", "known_error": "In our tests of r²SCAN on magnetic insulators, mostly with a U, the highest optical frequency at Γ, without any longitudinal shift, was typically 1% from the measured one and at worst 35% (17 crystals), and the entropy, which lacks the spins' part, up to 22% too low (4)."}, "notes": ["The force constants are from frozen waves at 8 distinct wavevectors, on a superlattice that is at least 10 Å across.", "Its magnetic state has less symmetry than its space group, as has any distortion that comes with it, which can split modes, and where it makes two kinds of one named point, the softer is listed.", "The sums over the modes are given whether or not the crystal survives to each temperature, and leave out anharmonicity, thermal expansion and the spins' part.", "An instability between the calculated wavevectors could be missed, as could a weak one to a uniform strain.", "The Debye temperature is that of a Debye spectrum with the same mean frequency, and can lie far from the usual one, which rests on the sound waves.", "The dispersion's lines are in the reciprocal axes of the conventional cell, and run from Γ up to the wave that doubles the primitive cell. A point with * is interpolated, which is least sure for the lowest branches, and can make a real mode imaginary. The moments make some equivalent directions unlike. Each line is only one of those, and its indices don't say which. Without the LO–TO splitting, its longitudinal modes may be too low at ζ = 0, and any interpolated point is less sure.", "Wavevectors q are in the reciprocal axes of the conventional cell.", "The remaining notes are on the crystal's structure and ground state.", "r²SCAN can choose the wrong magnetic order, or give one to a crystal that really has none."], "caution": "Some of these results are doubtful; see the notes after them.", "structure": {"cell": {"a": 10.589, "b": 5.175, "c": 6.362, "beta": 115.41}, "sites": [["Ag", "2a", 0, 0, 0], ["Ba", "4i", 0.1963, 0, 0.7003], ["B", "4i", 0.4809, 0, 0.2366], ["O", "4i", 0.3404, 0, 0.1605], ["O", "8j", 0.0594, 0.2729, 0.2813]], "relaxed_in": "r²SCAN", "starting_structure": "a calculated one from the Alexandria database"}, "values": {"has_imaginary_modes": false, "highest_frequency_cm-1": 1358, "optical_frequencies_at_gamma_cm-1": [83, 99, 105, 113, 120, 127, 134, 153, 169, 171, 196, 220, 220, 243, 276, 297, 319, 376, 560, 562, 574, 582, 717, 759, 908, 910, 1131, 1131, 1292, 1316], "frequencies_at_zone_boundary_cm-1": {"q = (1, 0, 0)": [51, 68, 83, 84, 87, 97, 100, 133, 135, 151, 168, 176, 196, 201, 225, 232, 247, 275, 309, 315, 378, 560, 576, 577, 591, 717, 760, 908, 908, 1128, 1130, 1325, 1357], "q = (0, 0, 1/2)": [52, 58, 65, 71, 89, 98, 107, 125, 130, 150, 151, 168, 169, 191, 214, 232, 252, 286, 315, 341, 371, 564, 567, 569, 578, 745, 745, 907, 911, 1127, 1136, 1287, 1340], "q = (1, 0, 1/2)": [60, 67, 72, 74, 82, 94, 111, 118, 140, 163, 177, 182, 188, 196, 223, 231, 247, 288, 295, 341, 370, 565, 572, 578, 587, 741, 742, 907, 911, 1123, 1136, 1325, 1350], "q = (1/2, 1/2, 1/2)": [60, 70, 79, 80, 94, 116, 124, 125, 138, 154, 169, 176, 197, 220, 222, 232, 235, 273, 285, 286, 399, 550, 569, 578, 583, 740, 741, 895, 901, 1128, 1146, 1299, 1307], "q = (1/2, 1/2, 0)": [65, 69, 74, 94, 97, 103, 111, 122, 147, 147, 170, 187, 187, 206, 222, 232, 239, 280, 292, 297, 393, 554, 564, 578, 584, 714, 762, 893, 904, 1131, 1143, 1293, 1319]}, "dispersion_cm-1": {"(ζ, 0, 0)": {"ζ = 0": [0, 0, 0, 83, 99, 105, 113, 120, 127, 134, 153, 169, 171, 196, 220, 220, 243, 276, 297, 319, 376, 560, 562, 574, 582, 717, 759, 908, 910, 1131, 1131, 1292, 1316], "ζ = 1/2*": [34, 39, 67, 87, 91, 100, 105, 122, 128, 142, 159, 175, 194, 196, 223, 224, 244, 276, 302, 320, 377, 560, 567, 575, 588, 717, 760, 906, 911, 1129, 1131, 1313, 1333], "ζ = 1": [51, 68, 83, 84, 87, 97, 100, 133, 135, 151, 168, 176, 196, 201, 225, 232, 247, 275, 309, 315, 378, 560, 576, 577, 591, 717, 760, 908, 908, 1128, 1130, 1325, 1357]}, "(0, ζ, 0)": {"ζ = 0": [0, 0, 0, 83, 99, 105, 113, 120, 127, 134, 153, 169, 171, 196, 220, 220, 243, 276, 297, 319, 376, 560, 562, 574, 582, 717, 759, 908, 910, 1131, 1131, 1292, 1316], "ζ = 1/2*": [63, 69, 80, 91, 105, 106, 116, 123, 130, 146, 171, 189, 192, 210, 210, 232, 257, 270, 291, 294, 393, 552, 564, 581, 582, 714, 762, 891, 905, 1131, 1145, 1294, 1317], "ζ = 1": [51, 68, 83, 84, 87, 97, 100, 133, 135, 151, 168, 176, 196, 201, 225, 232, 247, 275, 309, 315, 378, 560, 576, 577, 591, 717, 760, 908, 908, 1128, 1130, 1325, 1357]}, "(0, 0, ζ)": {"ζ = 0": [0, 0, 0, 83, 99, 105, 113, 120, 127, 134, 153, 169, 171, 196, 220, 220, 243, 276, 297, 319, 376, 560, 562, 574, 582, 717, 759, 908, 910, 1131, 1131, 1292, 1316], "ζ = 1/4*": [29, 36, 67, 74, 92, 100, 103, 119, 138, 143, 151, 169, 169, 193, 218, 226, 250, 281, 311, 323, 373, 562, 564, 572, 580, 727, 756, 907, 911, 1128, 1134, 1288, 1330], "ζ = 1/2": [52, 58, 65, 71, 89, 98, 107, 125, 130, 150, 151, 168, 169, 191, 214, 232, 252, 286, 315, 341, 371, 564, 567, 569, 578, 745, 745, 907, 911, 1127, 1136, 1287, 1340]}}, "density_of_states": {"bin_width_cm-1": 100, "percent_of_modes": [16, 25, 17, 6, 0, 12, 0, 6, 1, 5, 0, 6, 2, 4]}, "mean_frequency_cm-1": 429, "mean_frequency_by_element_cm-1": {"Ag": 148, "Ba": 100, "B": 868, "O": 439}, "debye_temperature_of_the_mean_frequency_K": 823, "widest_gap_cm-1": 210, "branch_groups": [{"branches": 21, "range_cm-1": [0, 399], "kinetic_energy_percent": {"O": 52, "Ba": 29, "Ag": 14}}, {"branches": 4, "range_cm-1": [548, 591], "kinetic_energy_percent": {"O": 90}}, {"branches": 2, "range_cm-1": [714, 762], "kinetic_energy_percent": {"B": 77, "O": 23}}, {"branches": 2, "range_cm-1": [891, 913], "kinetic_energy_percent": {"O": 99}}, {"branches": 2, "range_cm-1": [1123, 1146], "kinetic_energy_percent": {"B": 74, "O": 26}}, {"branches": 2, "range_cm-1": [1287, 1358], "kinetic_energy_percent": {"B": 73, "O": 27}}], "zero_point_energy_meV_per_atom": 79.8, "vibrational_free_energy_meV_per_atom": {"50 K": 79, "100 K": 77, "200 K": 65, "298 K": 45, "600 K": -49, "1000 K": -226}, "vibrational_entropy_J_per_K_mol_atoms": {"50 K": 2.4, "100 K": 7.4, "200 K": 15.9, "298 K": 22.4, "600 K": 36.4, "1000 K": 48.1}, "isochoric_heat_capacity_J_per_K_mol_atoms": {"50 K": 4.7, "100 K": 9.8, "200 K": 14.9, "298 K": 17.7, "600 K": 21.9, "1000 K": 23.7}, "isochoric_specific_heat_at_298_K_J_per_g_K": 0.389, "mean_on_site_force_constant_N_per_m": {"Ag": 205, "Ba": 97, "B": 581, "O": 274}, "rms_displacement_along_one_axis_at_298_K_Å": {"Ag": 0.091, "Ba": 0.096, "B": 0.093, "O": 0.111}, "rms_displacement_along_one_axis_at_0_K_Å": {"Ag": 0.038, "Ba": 0.038, "B": 0.055, "O": 0.063}, "rms_displacement_by_axis_at_298_K_Å": {"Ag": {"a": 0.108, "b": 0.074, "c": 0.087}, "Ba": {"a": 0.105, "b": 0.091, "c": 0.097}, "B": {"a": 0.112, "b": 0.078, "c": 0.093}, "O": {"a": 0.127, "b": 0.093, "c": 0.12}}}, "ground_state": {"method": "r²SCAN", "program": "dft", "energy_above_hull_meV_per_atom": 0, "magnetic_order": "antiferromagnetic"}, "notes_on_the_results": {"notes": ["No Born charges could be had, so the LO–TO splitting is left out near Γ, and the top of each band of modes may be too low. So may the highest frequency, and any gap between the bands may be too wide or not be real.", "The zone's boundary is listed only where a wave doubles the cell. The softest mode there has 83% of its kinetic energy on Ba and 17% on O, and moves the atoms mostly along b. Ba moves furthest.", "The forces are those of its calculated antiferromagnetic order at 0 K.", "The remaining notes are on the crystal's structure and ground state.", "Without a U, the gap in r²SCAN of a compound with moments on an open d shell can be several times too narrow."]}, "run_times": {"this_property": ["r²SCAN single point, 163 runs (spin-polarised): from 19 s (22 atoms, 192 k-points) to 1.7 min (44 atoms, 96 k-points) on 16 vCPUs (AMD EPYC), summing to 2.9 h.", "PBEsol+U single point, 4 runs (22 atoms, spin-polarised): from 10 s (18 k-points, light settings) to 21 s (36 k-points) on 4 vCPUs (AMD EPYC), summing to 61 s.", "PBEsol+U single point, 2 runs (22 atoms, spin-polarised): 23 s (140 k-points) and 28 s (144 k-points) on 16 vCPUs (AMD EPYC).", "PBEsol+U search for the lowest filling of the orbitals, 2 runs (22 atoms, 8 k-points, spin-polarised, light settings): 7 to 10 s each on 4 vCPUs (AMD EPYC).", "PBEsol+U relaxation (22 atoms, 64 k-points, spin-polarised, 7 steps): 28 s on 16 vCPUs (AMD EPYC).", "PBEsol+U single point with band energies, 3 runs (22 atoms, 140 k-points, spin-polarised): from 17 s (bands at 15 k-points) to 38 s (bands at 227 k-points) on 16 vCPUs (AMD EPYC), summing to 81 s.", "PBEsol+U DFPT permittivity and Born charges with their ground state, 2 runs (22 atoms, spin-polarised): 10 min (140 k-points, 1,120-point k-mesh for the field's response in a reduced basis) and 55 min (540 k-points) on 32 vCPUs.", "phonopy, phonon spectrum and thermal properties from given force constants (11 atoms): 2 s on 4 vCPUs (AMD EPYC).", "phonopy, phonon density of states from given force constants (11 atoms): 2 s on 4 vCPUs (AMD EPYC).", "phonopy, phonon dispersion from given force constants (11 atoms): 2 s on 4 vCPUs (AMD EPYC).", "Together these used 82 vCPU-hours."]}}